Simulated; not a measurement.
{"formula": "K3HSe2O8", "space_group": "C2/c", "property": "spin–orbit splittings at the band edges", "method": {"name": "r²SCAN with spin–orbit coupling", "program": "dft", "known_error": "In our tests on 11 semiconductors with no atom heavier than tellurium, r²SCAN's split-off energies were typically 5% under the measured ones (in Carrier and Wei, arXiv:cond-mat/0403409), while its gaps are usually too narrow, and its spin splittings have had only one test against measurement (Sakano et al., arXiv:1205.3005)."}, "notes": ["The bands, and so the gap, were made self-consistent with spin–orbit coupling, with no atom moved.", "The crystal has an inversion, which with time reversal keeps every level twofold, so no band's spins are split.", "The remaining notes are on the crystal's structure and ground state.", "The gap in r²SCAN is typically 20 to 30% too narrow, by our tests."], "structure": {"cell": {"a": 14.928, "b": 5.904, "c": 10.088, "beta": 103.78}, "sites": [["K", "4e", 0, 0.2391, 0.25], ["K", "8f", 0.1947, 0.2662, 0.6518], ["H", "4a", 0, 0, 0], ["Se", "8f", 0.1166, 0.2293, 0.9612], ["O", "8f", 0.0015, 0.1739, 0.9364], ["O", "8f", 0.1287, 0.4624, 0.8808], ["O", "8f", 0.155, 0.2506, 0.1267], ["O", "8f", 0.1592, 0.0082, 0.9001]], "relaxed_in": "r²SCAN", "starting_structure": "a measured one from the Crystallography Open Database"}, "values": {"r²SCAN_gap_without_the_coupling_eV": 4.65, "r²SCAN_gap_with_the_coupling_eV": 4.65, "valence_top_at": "Γ", "conduction_bottom_at": "Γ", "valence_spin_splitting_meV": 0, "valence_spin_splitting_coefficient_α_eV_Å": 0, "conduction_spin_splitting_meV": 0, "conduction_spin_splitting_coefficient_α_eV_Å": 0}, "ground_state": {"method": "r²SCAN", "program": "dft", "energy_above_hull_meV_per_atom": 0, "magnetic_order": "none"}, "notes_on_the_results": {"notes": ["Without the coupling, neither edge is a threefold level that lies clear of the other bands, so no split-off energy is given."]}, "run_times": {"this_property": ["r²SCAN+SOC single point with band energies (28 atoms, 24 k-points, with a search for the band edges over many further k-points): 33 s on 16 vCPUs (AMD EPYC)."]}}